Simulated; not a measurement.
{"formula": "HfTa2Sn", "space_group": "P2_1/m", "property": "plasma frequency and Fermi velocity", "method": {"name": "r²SCAN", "program": "The DFT code and BoltzTraP2 26.3.1", "known_error": "In our tests on 28 metals, its plasma frequencies missed the measured ones by 13% in the median and were mostly too high, most of all in the magnets Fe and FeSn, at 1.7 and 2.6 times the measured."}, "notes": ["BoltzTraP2 interpolated the bands from 960 irreducible k-points. The sums over the Fermi surface are at 300 K, without spin–orbit coupling. The plasma frequency is Drude's, unscreened. All electrons are taken to have one mean free path λ, which isn't calculated. Correlations that make electrons heavier are left out."], "values": {"plasma_frequency_eV": 3.82, "rms_fermi_velocity_1e5_m_per_s": 4.53, "resistivity_times_mean_free_path_1e-16_ohm_m2": 16.1, "lowest_plasma_frequency_eV": 2.37, "highest_plasma_frequency_eV": 4.77, "resistivity_times_mean_free_path_along_best_axis_1e-16_ohm_m2": 10.4, "resistivity_times_mean_free_path_along_worst_axis_1e-16_ohm_m2": 36.0}, "structure": {"cell": {"a": 4.337, "b": 3.694, "c": 10.268, "beta": 101.51}, "sites": [["Hf", "2e", 0.1812, 0.25, 0.3845], ["Ta", "2e", 0.5523, 0.25, 0.1094], ["Ta", "2e", 0.9442, 0.25, 0.8832], ["Sn", "2e", 0.3458, 0.25, 0.6739]], "relaxed_in": "r²SCAN", "starting_structure": "a calculated one from the Alexandria database"}, "ground_state": {"method": "r²SCAN", "program": "dft", "energy_above_hull_meV_per_atom": 49, "magnetic_order": "none"}, "notes_on_the_results": {"notes": ["The plasma frequency is 4.77 eV along b, 3.92 along a and 2.37 normal to the ab plane, with a root mean square of 3.82. On their own k-mesh, these sums have 0.55 states per eV and atom at the Fermi level.", "The resistivity times λ is 10.4 × 10⁻¹⁶ Ω m² along b, 16.0 at 2° from a and 36.0 at 2° from the normal to the ab plane, with a harmonic mean of 16.1."]}, "run_times": {"this_property": ["r²SCAN single point with band energies, 5 runs (8 atoms, 294 k-points): from 11 s (bands at 138 k-points) to 22 s (bands at 960 k-points) on 16 vCPUs (AMD EPYC), summing to 75 s.", "BoltzTraP2, band interpolation and Boltzmann transport, 3 runs (8 atoms, 6 bands): from 5 s (138 irreducible k-points) to 9 s (960 irreducible k-points) on 4 vCPUs (AMD EPYC), summing to 20 s.", "Together these used 21 vCPU-minutes."]}}